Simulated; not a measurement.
{"material": "amorphous Si₇₂Y₂₈ oxide", "family": "silicate glasses and oxynitrides", "design": {"base": "Si", "second": "Y", "second_percent": 28, "third": null, "third_percent": 0, "fourth": null, "fourth_percent": 0, "nitrogen": 0}, "nominal_atomic_percent": {"O": 65.03, "Si": 25.17, "Y": 9.79}, "method": "The learned potential PET-MAD-S 1.6 cooled 6 melts of about 102 atoms (starting temperature 3900 to 4300 K) at 85 to 95 K/ps, with its pressure corrected to DFT's, to 45% of their starting temperature, and then to 300 K in a few ps. r²SCAN+rVV10 then relaxed each glass's atoms and volume at 0 K. Springs kept the hot anions from pairing. So fast a quench leaves more disorder than a real glass has, and the composition may really crystallise or unmix. VASP then calculated the cells in r²SCAN+rVV10 at one k-point, without spin. A cell counts as relaxed if no force is over 0.15 eV/Å. A learned potential proposes how the ions follow a strain or a field, and directions in which it slides are pinned. That can leave one cell's modulus a fifth too high. The moduli are Voigt's averages, an upper bound. Neighbours are counted within 1.32 times the cation's usual distance to its three nearest anions, and their means are over the cations. The mean bond length averages each kind of bond's median. The formation energy is from the elements' crystals and molecules, whose runs had their own cutoff and k-meshes, with no correction. The electrons' responses are plain r²SCAN's. The spectrum is of independent electrons on a finer mesh, with the empty bands raised by HSE06's shift. Tauc's line is fitted where α is 30,000 to 200,000 per cm, and no gap is given where it ends well below the cells' lowest transitions. The index is at 633 nm, from ε∞ in a finite field, with that spectrum's dispersion.", "check_against_measurements": {"summary": "Against measurements on dense films and bulk glasses of oxides and oxynitrides, this method's mean error, and its root-mean-square error in a change, were: density 1% low and 5% (45 cases); Young's modulus 18% low and 21% (29 cases); index 1% high and 3% (34 cases); dielectric constant κ 3% low and 37% (76 cases); Tauc gap 13% low and 23% (31 cases, and 1 with no value). Over amorphous materials of all sorts, they were 1% high and 2% for 50 bond lengths, and 1% high and 13% for 53 coordination numbers. No formation energy or thermal conductivity was compared.", "properties": {"density": {"bar": "met", "least_change_taken_as_resolved": "12%"}, "Young's modulus": {"bar": "missed, with an error in a change of 21% (23% among films), against a bar of 11% and 64% for predicting no change", "least_change_taken_as_resolved": "26%"}, "refractive index": {"bar": "missed, with an error in a change of 4.1% among films, against a bar of 3.5% and 19% for predicting no change", "least_change_taken_as_resolved": "7%"}, "dielectric constant κ": {"bar": "missed, with an error in a change of 37% (45% among films), against a bar of 15% and 90% for predicting no change", "least_change_taken_as_resolved": "57%"}, "Tauc gap": {"bar": "missed, with an error in a change of 23%, against a bar of 9% and 39% for predicting no change", "least_change_taken_as_resolved": "26%"}, "mean bond length": {"bar": "missed, with an error in a change of 2.7% among films, against a bar of 2% and 22% for predicting no change", "least_change_taken_as_resolved": "4%"}, "mean coordination number": {"bar": "missed, with an error in a change of 13% (15% among films), against a bar of 10% and 69% for predicting no change", "least_change_taken_as_resolved": "17%"}}}, "density_g_per_cm3": {"mean": 3.17, "standard_error": 0.055, "cells": 6}, "youngs_modulus_gpa": {"mean": 80.458, "standard_error": 5.621, "cells": 6}, "refractive_index": {"mean": 1.628, "standard_error": 0.015, "cells": 4}, "static_dielectric_constant": {"mean": 7.26, "standard_error": 0.479, "cells": 4}, "tauc_gap_ev": {"mean": 6.701, "standard_error": 0.034, "cells": 4}, "mean_coordination": {"mean": 4.681, "standard_error": 0.04, "cells": 6}, "mean_bond_length_angstrom": {"mean": 1.891, "standard_error": 0.007, "cells": 6}, "formation_energy_ev_per_atom": {"mean": -3.204, "standard_error": 0.007, "cells": 6}, "reuss_lower_bound_on_youngs_modulus_gpa": 72.735, "neighbours": {"O": {"Si": {"number": 1.556, "median_distance_angstrom": 1.625}, "Y": {"number": 0.962, "median_distance_angstrom": 2.322}}, "Si": {"O": {"number": 4.026, "median_distance_angstrom": 1.625}}, "Y": {"O": {"number": 6.35, "median_distance_angstrom": 2.322}}}, "spectrum": {"note": "Near and below the gap it includes the defect states that so fast a quench leaves.", "photon_energy_ev": [5.7, 6.2, 6.7, 7.2, 7.7, 8.2, 8.7, 9.2, 9.7], "epsilon_2": [0.001, 0.009, 0.034, 0.154, 0.384, 0.912, 1.459, 1.97, 2.158]}, "notes_on_the_results": {"remarks": ["HSE06's highest filled and lowest empty levels at Γ, which may be a defect's, lie 5.67, 5.80, 6.00, 6.02 eV apart in the cells. It puts the six levels on each side of the gap 1.19 eV further apart, on average, than r²SCAN does.", "Tauc's line is fitted to the cells' mean r²SCAN spectrum of independent electrons, raised by that much, where α is 30,000 to 200,000 cm⁻¹. α first reaches 10,000 cm⁻¹ at 6.85 eV and 100,000 cm⁻¹ at 7.85 eV.", "The cells' own indices are 1.658, 1.588, 1.621, 1.645, and those cells' mean density is 3.163 g/cm³."]}, "run_times": ["melt and quench on the learned potential PET-MAD-S 1.6 (with VASP's single points, to correct its pressure), 6 runs (100 to 103 atoms): 5,472 to 7,511 s each on 4 vCPUs (AMD EPYC).", "r²SCAN+rVV10 relaxation in VASP, 6 runs (100 to 103 atoms): 421 to 1,598 s each on 16 vCPUs (AMD EPYC, Intel Xeon).", "r²SCAN response to a field in VASP, 4 runs (100 to 103 atoms): 1,914 to 4,726 s each on 16 vCPUs (AMD EPYC).", "r²SCAN+rVV10 force constants in VASP, 4 runs (100 to 103 atoms): 404 to 761 s each on 16 vCPUs (AMD EPYC, Intel Xeon).", "r²SCAN+rVV10 elastic constants in VASP, 6 runs (100 to 103 atoms): 676 to 3,131 s each on 16 vCPUs (AMD EPYC, Intel Xeon).", "HSE06 levels in VASP, 4 runs (100 to 103 atoms): 139 to 259 s each on 16 vCPUs (AMD EPYC).", "r²SCAN optical spectrum in VASP, 4 runs (100 to 103 atoms): 473 to 1,034 s each on 16 vCPUs (AMD EPYC, Intel Xeon).", "r²SCAN response to a field in VASP (again, by damped steps, as the Born charges had missed their sum rule) (103 atoms): 2,544 s on 16 vCPUs (AMD EPYC)."]}